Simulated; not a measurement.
{"material": "amorphous SiO₂/largely crystalline HfO₂ with an oxide layer of 75% Sc and 25% Sm", "family": "dipole layers between amorphous silica and largely crystalline hafnia", "design": {"dopant": "Sm", "codopant": "Sc", "share": 75}, "added_cations_1e14_per_cm2": {"Sc": 5.44, "Sm": 1.81}, "method": "Learned potentials made this structure. NEP89 quenched the two films, and PET-MAD relaxed them, and then, with every mass set to 25 u, melted the middle of the stack at 5000 K, held it at 3200 K for 4.5 ps, cooled it to 1400 K in 9 ps and then to 100 K, and relaxed it. r²SCAN in our DFT code at 500 eV (PAW, Γ point, dipole correction) then relaxed it for up to 12 steps, towards 0.12 eV/Å. Atoms tagged 0 stayed where the potentials put them, and those tagged 2 moved as one body. The undoped stacks' and crystalline oxides' values were calculated beforehand in our DFT code, with the same PAW files. A threshold shift is the vacuum step of a blank, which is the same stack with a layer of HfO₂, less this stack's. The learned potential is poor for open 4f shells, so it melted Y in place of Sm, and only the DFT relaxation tells the two apart. There Sm is trivalent, with its 4f electrons held in the core, so their levels are left out of the gap.", "check_against_measurements": "This method missed its check: for six elements, differences between mean shifts were 0.32 V off, where 0.25 was allowed and predicting no change gives 0.44. That supports a large change's direction, and not its size. The other quantities are unchecked. Measured with Sc alone, in other stacks: −0.05 V for a whole film of its oxide, with fixed charge taken out (Adachi et al., ECS Transactions 11(4), 157, 2007). No measured shift was compared for Sm.", "limits": "There is no silicon channel, gate metal or fixed charge, and the layer was put at the interface by hand. The potentials have no explicit long-range electrostatics. PET-MAD's energies favour large dipoles more than r²SCAN's do, so it probably exaggerates differences between layers. The slab's free faces can set its gap. The melt's height is fixed by an assumed volume for each oxide, which the added thickness mostly repeats.", "note": "This is one small glass. Its step scatters from glass to glass by 0.6 to 1.2 V, depending on the layer, so only the mean of many is a prediction. A state's shares are as our DFT code divides it among the atoms, and another division would give other shares.", "caution": "Some of these results are doubtful; see the notes after them.", "zero_of_the_shifts": "The blank only adds HfO₂ to HfO₂, which should shift nothing, yet its vacuum step lies 0.26 ± 0.05 V from that of the stack with no layer, for an unknown cause. So the zero of these shifts is unsure by about that much, and those from the blank were mostly more negative than the measured ones. This layer's mean shift is negative from the blank and positive from the stack with no layer, so the calculation doesn't show which way it moves a threshold.", "threshold_shift_of_all_cells_V": {"mean": -0.193, "standard_error": 0.064, "cells": 128, "mean_from_the_stack_with_no_layer": 0.072}, "r2SCAN": {"vacuum_step_hafnia_less_silica_eV": -1.754, "slab_gap_eV": 3.886, "highest_filled_state_shares": {"Si": 0.03, "O": 0.95, "Hf": 0.0, "Sc": 0.01, "Sm": 0.01}, "lowest_empty_state_shares": {"Si": 0.0, "O": 0.39, "Hf": 0.59, "Sc": 0.02, "Sm": 0.0}, "threshold_shift_V": -0.087, "largest_force_left_eV_per_angstrom": 0.096, "dopants": {"Sc": {"effective_coordination_number": 4.86, "oxygen_bond_angstrom": 2.074, "share_of_its_oxygens_on_Si": 0.31, "share_of_its_oxygens_on_Hf": 0.73}, "Sm": {"effective_coordination_number": 5.19, "oxygen_bond_angstrom": 2.351, "share_of_its_oxygens_on_Si": 0.42, "share_of_its_oxygens_on_Hf": 0.67}}, "Si_O_Si_bridges": 41, "oxygens_on_one_Si": 14, "O_O_bonds": 0}, "structure_from_the_learned_potentials": {"cell_angstrom": [10.5, 10.5, 29.0], "elements": "Si O O O O Si Si O O O Si O Si O O Si Si O Si Si O O O O O O O Si O O Si O O O O O O O Si O Si Si O O Si O Si O O O O Si O O O O Si O O O Si O O Si O O Si O O Si Si Si O O O O Hf O O Hf Hf O O O O O Hf O O O O O Hf O O O Hf O O O O O O Hf O O Hf Hf Hf O O O O O Hf O O Hf Hf Hf O O Hf O O Hf O O O O Hf Hf O O Hf O Hf O Hf Hf O Hf Hf O O Sc O Sc O Sc Sc O O O O Sm Sc O O O O Sc Sm O", "tags": "11111010010010001101010101001101001111001001101010010010000111100101101111211121121112111212112221221111212212122111111222222121212211222212222211111111111111111111", "positions_angstrom": [[5.801, 6.111, 16.646], [7.187, 9.54, 12.191], [1.524, 5.905, 12.83], [9.834, 9.622, 11.896], [4.573, 7.374, 12.17], [1.683, 9.349, 5.968], [9.155, 6.738, 9.724], [3.358, 4.165, 8.564], [4.925, 0.256, 5.726], [8.522, 8.01, 10.473], [9.61, 0.079, 6.152], [5.833, 0.377, 8.192], [4.177, 1.535, 11.416], [0.012, 7.313, 8.844], [5.95, 8.423, 5.396], [5.747, 9.278, 8.462], [8.412, 2.131, 10.048], [1.432, 3.392, 12.147], [7.364, 8.308, 6.24], [7.512, 4.804, 11.381], [2.105, 6.207, 7.812], [9.252, 5.208, 15.046], [8.967, 1.576, 5.974], [0.368, 9.758, 17.516], [4.511, 8.769, 7.517], [5.823, 9.236, 10.062], [7.072, 8.589, 7.824], [4.584, 9.181, 5.923], [7.979, 0.602, 10.35], [1.785, 8.856, 11.896], [1.116, 0.447, 8.273], [7.266, 4.539, 12.997], [8.209, 4.13, 6.665], [3.106, 8.949, 5.245], [8.505, 7.596, 13.173], [6.159, 5.602, 10.917], [7.532, 3.322, 10.703], [5.715, 1.15, 11.172], [8.014, 2.541, 6.896], [8.266, 6.064, 8.565], [8.551, 8.664, 11.968], [0.682, 6.831, 7.44], [0.907, 7.991, 6.362], [9.591, 2.643, 13.162], [6.648, 10.386, 10.923], [1.533, 2.036, 8.258], [0.18, 2.347, 12.016], [8.243, 2.182, 8.468], [1.562, 5.197, 10.265], [2.145, 10.183, 7.28], [6.48, 2.259, 6.489], [0.836, 10.02, 11.397], [10.131, 0.107, 7.71], [10.202, 5.732, 6.784], [6.306, 4.798, 15.815], [7.892, 6.78, 6.071], [8.597, 5.654, 7.015], [3.987, 2.076, 7.298], [8.492, 9.428, 5.833], [8.917, 5.567, 10.917], [2.064, 4.828, 11.768], [3.881, 6.44, 9.718], [9.949, 2.335, 10.569], [5.31, 1.259, 6.93], [0.48, 10.253, 5.274], [3.517, 2.01, 9.996], [3.064, 2.584, 8.496], [1.075, 10.396, 9.814], [3.711, 4.904, 11.731], [2.675, 5.5, 9.131], [4.642, 6.165, 11.138], [2.258, 6.202, 14.246], [6.668, 2.494, 14.729], [6.66, 7.417, 16.052], [1.981, 9.288, 21.941], [1.398, 5.644, 15.506], [8.392, 3.44, 14.48], [1.546, 3.063, 16.413], [8.979, 9.288, 21.94], [2.055, 1.977, 19.778], [0.353, 1.34, 17.03], [3.731, 8.962, 23.754], [4.227, 6.468, 16.53], [1.09, 0.475, 15.327], [6.757, 2.517, 19.007], [1.976, 1.316, 21.74], [0.066, 4.579, 16.655], [0.117, 2.544, 19.129], [0.607, 7.89, 19.258], [5.48, 4.037, 21.94], [5.471, 9.082, 18.795], [8.981, 4.04, 21.943], [5.428, 0.621, 19.335], [3.539, 5.164, 14.395], [3.729, 1.269, 23.694], [0.229, 6.522, 23.704], [3.731, 10.401, 22.223], [9.918, 8.063, 15.655], [7.23, 6.52, 23.699], [1.981, 4.04, 21.938], [0.376, 10.478, 20.121], [2.745, 8.921, 17.15], [3.99, 2.598, 19.795], [3.104, 4.508, 16.431], [0.232, 3.71, 23.753], [7.338, 0.22, 20.109], [5.48, 7.816, 23.33], [0.229, 10.403, 22.224], [5.153, 7.353, 19.714], [7.228, 3.71, 23.755], [7.226, 5.035, 20.171], [0.229, 8.964, 23.753], [8.978, 1.316, 21.743], [1.807, 5.094, 17.935], [8.478, 7.046, 15.038], [4.097, 2.845, 15.35], [5.298, 0.744, 17.337], [5.383, 4.087, 19.457], [2.003, 9.391, 18.951], [8.979, 7.816, 23.33], [8.981, 6.568, 21.746], [3.731, 6.52, 23.702], [5.479, 2.565, 23.329], [5.477, 1.315, 21.743], [0.229, 1.27, 23.696], [8.876, 6.122, 19.568], [7.228, 8.962, 23.754], [3.523, 0.056, 20.083], [5.478, 6.563, 21.746], [8.189, 7.896, 19.249], [8.98, 2.565, 23.329], [1.979, 7.817, 23.334], [3.272, 7.828, 19.59], [2.098, 0.971, 18.141], [0.23, 5.155, 22.231], [5.481, 9.287, 21.938], [3.731, 5.154, 22.228], [7.23, 1.269, 23.7], [8.643, 1.822, 19.593], [7.23, 5.152, 22.228], [1.978, 6.568, 21.749], [1.98, 2.565, 23.326], [7.231, 10.403, 22.226], [3.73, 3.711, 23.754], [0.985, 0.954, 12.258], [1.838, 6.276, 19.572], [0.159, 5.327, 20.199], [1.199, 8.999, 15.786], [2.442, 7.786, 14.429], [9.507, 9.319, 18.975], [5.719, 2.538, 16.511], [3.95, 9.99, 14.664], [4.623, 3.875, 17.64], [9.474, 2.841, 16.174], [3.957, 5.405, 20.112], [2.877, 1.291, 14.172], [5.165, 3.872, 13.844], [3.497, 0.272, 12.138], [5.952, 6.079, 18.319], [8.98, 0.749, 18.045], [9.21, 5.44, 17.77], [3.471, 8.847, 12.881], [4.732, 9.094, 16.482], [4.196, 2.586, 12.671]]}, "structure_after_r2SCAN": {"cell_angstrom": [10.5, 10.5, 29.0], "elements": "Si O O O O Si Si O O O Si O Si O O Si Si O Si Si O O O O O O O Si O O Si O O O O O O O Si O Si Si O O Si O Si O O O O Si O O O O Si O O O Si O O Si O O Si O O Si Si Si O O O O Hf O O Hf Hf O O O O O Hf O O O O O Hf O O O Hf O O O O O O Hf O O Hf Hf Hf O O O O O Hf O O Hf Hf Hf O O Hf O O Hf O O O O Hf Hf O O Hf O Hf O Hf Hf O Hf Hf O O Sc O Sc O Sc Sc O O O O Sm Sc O O O O Sc Sm O", "tags": "11111010010010001101010101001101001111001001101010010010000111100101101111211121121112111212112221221111212212122111111222222121212211222212222211111111111111111111", "positions_angstrom": [[6.026, 6.03, 16.574], [7.259, 9.545, 12.19], [1.599, 5.828, 12.853], [9.918, 9.551, 11.882], [4.667, 7.328, 12.137], [1.683, 9.349, 5.968], [9.167, 6.738, 9.711], [3.358, 4.165, 8.564], [4.925, 0.256, 5.726], [8.514, 7.998, 10.461], [9.61, 0.079, 6.152], [5.833, 0.377, 8.192], [4.273, 1.535, 11.35], [0.012, 7.313, 8.844], [5.95, 8.423, 5.396], [5.747, 9.278, 8.462], [8.482, 2.106, 10.032], [1.532, 3.33, 12.089], [7.364, 8.308, 6.24], [7.584, 4.784, 11.36], [2.105, 6.207, 7.812], [9.518, 5.123, 14.937], [8.967, 1.576, 5.974], [0.556, 9.66, 17.434], [4.511, 8.769, 7.517], [5.869, 9.224, 10.062], [7.072, 8.589, 7.824], [4.584, 9.181, 5.923], [8.08, 0.569, 10.341], [1.878, 8.81, 11.845], [1.116, 0.447, 8.273], [7.388, 4.538, 12.984], [8.209, 4.13, 6.665], [3.106, 8.949, 5.245], [8.573, 7.555, 13.146], [6.203, 5.53, 10.89], [7.623, 3.288, 10.726], [5.808, 1.144, 11.096], [8.014, 2.541, 6.896], [8.266, 6.064, 8.565], [8.604, 8.638, 11.958], [0.682, 6.831, 7.44], [0.907, 7.991, 6.362], [9.692, 2.587, 13.083], [6.731, 10.366, 10.896], [1.533, 2.036, 8.258], [0.274, 2.296, 11.936], [8.243, 2.182, 8.468], [1.558, 5.209, 10.264], [2.145, 10.183, 7.28], [6.48, 2.259, 6.489], [0.906, 9.962, 11.366], [10.131, 0.107, 7.71], [10.202, 5.732, 6.784], [6.602, 4.733, 15.766], [7.892, 6.78, 6.071], [8.597, 5.654, 7.015], [3.987, 2.076, 7.298], [8.492, 9.428, 5.833], [8.973, 5.561, 10.898], [2.112, 4.797, 11.737], [3.907, 6.437, 9.689], [10.039, 2.315, 10.495], [5.31, 1.259, 6.93], [0.48, 10.253, 5.274], [3.559, 2.007, 9.965], [3.064, 2.584, 8.496], [1.109, 10.354, 9.789], [3.74, 4.88, 11.646], [2.675, 5.5, 9.131], [4.692, 6.13, 11.09], [2.442, 6.144, 14.204], [6.849, 2.42, 14.646], [6.859, 7.349, 15.982], [2.201, 9.219, 21.823], [1.635, 5.638, 15.524], [8.56, 3.393, 14.432], [1.747, 2.943, 16.169], [9.2, 9.219, 21.822], [2.286, 1.878, 19.642], [0.517, 1.228, 16.919], [3.951, 8.893, 23.636], [4.45, 6.353, 16.422], [1.15, 0.338, 15.232], [6.975, 2.458, 18.869], [2.197, 1.247, 21.622], [0.285, 4.476, 16.56], [0.32, 2.453, 19.012], [0.799, 7.783, 19.154], [5.7, 3.968, 21.822], [5.665, 9.042, 18.726], [9.201, 3.971, 21.825], [5.631, 0.569, 19.231], [3.71, 5.093, 14.302], [3.95, 1.2, 23.576], [0.449, 6.452, 23.586], [3.952, 10.332, 22.105], [10.084, 7.941, 15.594], [7.45, 6.451, 23.581], [2.201, 3.971, 21.82], [0.596, 10.403, 20.003], [2.92, 8.803, 17.048], [4.235, 2.491, 19.653], [3.329, 4.424, 16.34], [0.453, 3.641, 23.635], [7.555, 0.165, 20.002], [5.7, 7.747, 23.212], [0.449, 10.334, 22.106], [5.368, 7.313, 19.622], [7.449, 3.641, 23.637], [7.473, 4.955, 20.054], [0.449, 8.895, 23.635], [9.198, 1.247, 21.625], [2.021, 4.872, 17.883], [8.658, 6.922, 14.977], [4.339, 2.83, 15.296], [5.508, 0.701, 17.248], [5.612, 4.025, 19.36], [2.198, 9.292, 18.836], [9.2, 7.747, 23.212], [9.201, 6.498, 21.628], [3.952, 6.451, 23.584], [5.7, 2.496, 23.211], [5.698, 1.246, 21.625], [0.45, 1.201, 23.578], [9.112, 6.06, 19.45], [7.448, 8.892, 23.636], [3.697, -0.005, 19.957], [5.698, 6.494, 21.628], [8.374, 7.824, 19.156], [9.2, 2.496, 23.211], [2.199, 7.748, 23.216], [3.48, 7.744, 19.479], [2.288, 0.887, 17.992], [0.451, 5.086, 22.113], [5.701, 9.218, 21.82], [3.951, 5.085, 22.11], [7.451, 1.2, 23.582], [8.858, 1.756, 19.474], [7.451, 5.083, 22.11], [2.199, 6.498, 21.631], [2.2, 2.496, 23.208], [7.452, 10.334, 22.108], [3.95, 3.642, 23.636], [1.049, 0.9, 12.208], [2.065, 6.167, 19.457], [0.383, 5.241, 20.09], [1.359, 8.88, 15.699], [2.644, 7.727, 14.353], [9.698, 9.242, 18.881], [5.968, 2.489, 16.452], [4.029, 9.996, 14.557], [4.868, 3.843, 17.547], [9.641, 2.763, 16.099], [4.164, 5.318, 20.01], [2.916, 1.355, 14.135], [5.37, 3.807, 13.773], [3.575, 0.285, 12.059], [6.159, 6.04, 18.241], [9.168, 0.66, 17.939], [9.417, 5.356, 17.656], [3.586, 8.857, 12.794], [4.964, 9.021, 16.318], [4.353, 2.607, 12.583]]}, "notes_on_the_results": {"known_limit": "Where our DFT code holds a lanthanide's 4f shell in the core, it uses pslibrary's PAW files with an added f projector. That projector was set by agreement with VASP, so a repeat in VASP isn't wholly independent. "}, "run_times": ["melt and quench of 2 cells with the learned potential PET-MAD, 64 runs (164 atoms): 2,531 to 5,647 s each on 4 vCPUs (AMD EPYC, Intel Xeon).", "r²SCAN relaxation in our DFT code, 128 runs (164 atoms): 131 to 772 s each on 16 vCPUs (AMD EPYC, Intel Xeon).", "HSE06 single point in our DFT code, 4 runs (164 atoms): 539 to 1,003 s each on 16 vCPUs (AMD EPYC, Intel Xeon)."]}